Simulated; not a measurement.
{"formula": "NaAl2WO6", "space_group": "C2/c", "property": "effective masses", "method": {"name": "r²SCAN+U without spin–orbit coupling or phonons, as the bare bands' conductivity masses, averaged over each edge's carriers at 300 K", "program": "The DFT code and BoltzTraP2 26.3.1"}, "notes": ["A carrier's mass is the harmonic mean over directions.", "The distance to the next band is the least at one k-point, among the states within 0.1 eV of the edge.", "Spin–orbit coupling on its heavy atoms can change the masses markedly.", "The moments are held in their order, which a real crystal may have lost at 300 K. Another order, even of nearly the same energy, can halve or double a heavy mass.", "Values are capped at 50 mₑ. A heavier mass is only rough, and the interpolation's noise can make it far too light.", "These masses can depend strongly on the U, and with the same U two codes differed by a quarter in one of our tests. Real carriers in such a crystal may hop as small polarons, which are left out.", "The remaining notes are on the crystal's structure and ground state.", "The gap in r²SCAN+U may be too narrow, but a U on Mo or W can also open a gap in a crystal that is really a metal.", "The magnetic orders were compared without spin–orbit coupling, which is strong on W, and can change which is lowest.", "r²SCAN+U can choose the wrong magnetic order, or give one to a crystal that really has none.", "A U can give moments to a compound with one d electron that really has none, as it does the metal SrVO₃, and VO₂, whose ions really pair."], "caution": "Some of these results are doubtful; see the notes after them.", "values": {"electron_mass_mₑ": 8.3, "electron_masses_by_direction_mₑ": {"along c": 3.0, "normal to the bc plane": "over 50", "along b": "over 50"}, "electron_density_of_states_mass_mₑ": 9.6, "effective_density_of_conduction_states_at_300_K_per_cm3": 7.5e+20, "distance_to_the_next_conduction_band_of_its_spin_eV": 0.01, "hole_mass_mₑ": 20, "hole_masses_by_direction_mₑ": {"along [10−1]": 11, "along b": 26, "at 27° from the normal to the ab plane": "over 50"}, "hole_density_of_states_mass_mₑ": 11, "effective_density_of_valence_states_at_300_K_per_cm3": 9.7e+20, "distance_to_the_next_valence_band_of_its_spin_eV": 0.0}, "structure": {"cell": {"a": 9.483, "b": 9.482, "c": 5.174, "beta": 99.42}, "sites": [["Na", "4e", 0, 0.0833, 0.25], ["Al", "8f", 0.1907, 0.4145, 0.3079], ["W", "4e", 0, 0.7321, 0.25], ["O", "8f", 0.0999, 0.2904, 0.0885], ["O", "8f", 0.1261, 0.1191, 0.659], ["O", "8f", 0.1456, 0.4255, 0.629]], "relaxed_in": "r²SCAN+U (U = 3 eV on W)", "starting_structure": "a calculated one from the Alexandria database"}, "ground_state": {"method": "r²SCAN+U", "program": "dft", "energy_above_hull_meV_per_atom": 75, "magnetic_order": "antiferromagnetic"}, "notes_on_the_results": {"notes": ["Electrons: 3.02 mₑ along c, 51 normal to the bc plane and 86 along b, with a harmonic mean of 8.28. Their density-of-states mass, with all bands and valleys, is 9.65 mₑ. At the edge's own wavevector, the next band of its spin lies 0.06 eV higher. Among the states within 0.1 eV of the edge, that vertical distance falls to about 0.01 eV.", "Holes: 10.7 mₑ along [10−1], 26.1 along b and 67 at 27° from the normal to the ab plane, with a harmonic mean of 20.4. Their density-of-states mass, with all bands and valleys, is 11.4 mₑ. At the edge's own wavevector, the next band of its spin lies 0.08 eV lower. Among the states within 0.1 eV of the edge, that vertical distance falls to zero.", "The magnetic cell is twice as large as the crystal's primitive cell. That folds the bands, so the next band can be the same one, brought from another wavevector.", "The remaining notes are on the crystal's structure and ground state.", "The lowest calculated mixture of competing phases rests on the fitted energy of W, with which that metal's compounds are usually off by 0.1 eV for each of its atoms, and seldom by over 0.3. Alloys and other metal-rich compounds of W are left out in r²SCAN+U, and one of them might lower the mixture."], "on_the_method": {"known_error": "We have no test on magnets or on bands as narrow as its electrons' and holes', whose masses depend strongly on the functional and the U, and whose real carriers often hop as small polarons."}}, "run_times": {"this_property": ["r²SCAN+U single point with band energies, 5 runs (40 atoms, 80 k-points, spin-polarised): from 24 s (bands at 5 k-points) to 5.5 min (bands at 320 k-points) on 16 vCPUs, summing to 12 min.", "BoltzTraP2, band interpolation and Boltzmann transport (40 atoms, 12 bands, 270 irreducible k-points): 5 s on 4 vCPUs (Intel Xeon).", "Together these used 3.2 vCPU-hours."]}}